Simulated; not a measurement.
{"property": "energy of a planar fault", "host": "CdS", "host_structure": "wurtzite", "fault": "inversion domain boundary of the type IDB* on (1 0 -1 0)", "condition": "+3% of normal strain", "series": ["The inversion domain boundary of the type IDB* on (1 0 -1 0) in wurtzite CdS, by normal strain"], "definition": "The energy is the excess over the perfect crystal, for each unit of the fault's area. The two elements change places across the boundary, and one side is shifted by c/2, so that as built no like atoms bond. The strain lies along the normal, with the plane's lattice held, and the crystal free to shear. Every functional's energy is at r²SCAN's constant normal stress, and counts the work done against that, which is most of the strain's effect, so their agreement on it says little.", "method": "r²SCAN, with plane waves and PAW, in a periodic cell of 64 atoms with no vacuum, and two boundaries in its 60 Å. Its structure was searched for in the unstrained neutral crystal. The learned potential PET-MAD relaxed 4 shaken starts, and 4 in cells doubled in the plane. r²SCAN relaxed the ideal structure, the potential's lowest and a shake of the best, with the atoms and the cell's third vector free. No atom was added or removed. The best was then shaken and relaxed again with the normal strain, so a quite different form that this favours would be missed. The plane waves faded out smoothly about a cutoff of 390 eV, with Gaussian smearing of 0.01 eV, and energies are taken to zero width. It was relaxed on 7×4×1 k-points, and its energy is on 11×7×1. The DFT code's search for lower electronic states ran on each final structure, and included magnetic ones. HSE06, PBEsol and LDA repeated it as single points on r²SCAN's structures, at 300, 300 and 300 eV. The structures were scaled by 0.991 for PBEsol and 0.979 for LDA, which brings the pure host to that functional's own volume. HSE06 took the coarser mesh, and its energies add r²SCAN's change from that to the finer one. TASK gave band edges alone. There is no spin–orbit coupling, and no vibration or temperature. Neighbours are listed out to 3.10 Å, or to 1.22 times the nearest one's distance if that is more.", "known_errors": "Boundaries of this sort haven't been checked against measurements. Cells half as long again moved 14 faults' energies by 1.2 mJ/m² (0.5%) on average, and at most by 9 (2.5%). A search with about three times the starts changed none of 19 boundaries drawn at random. The effect of strain or of carriers hasn't been checked against measurements.", "fault_energy_mJ_per_m2": {"r2SCAN": 79.8, "HSE06": 71.1, "PBEsol": 79.1, "LDA": 97.6}, "agreement": "The methods agree on the sign. They span 26.5, or 32% of their mean size.", "band_edges": {"about": "These are one-electron levels of the repeated cell, with no exciton. Each shift is from the perfect crystal's edge, aligned by the atoms' potentials midway between faults, and a narrowing over the gap means that the bands overlap. r²SCAN looked for the edges at the crystal's valleys and along lines of the plane's zone, and the other functionals took its best k-points, which are in the cell's first two reciprocal vectors. A share is a level's within 4 Å of a fault's middle, where 25% of the atoms lie. A level that the fault binds weakly or repels depends on the faults' spacing. A shift away from the gap comes from the repetition, and a lone fault has none. Against 12 measured falls of an exciton's energy at stacking faults, HSE06's narrowing had a median error of 23% (0.03 eV). It was within 15% for six of seven faults in 4H-SiC and 78% too large for the (4,1) fault, and 31 to 52% too small in GaN, ZnO and GaAs. Other boundaries' levels weren't checked. Cells half as long again moved five narrowings by 0.02 eV (14%) on average, and more than doubled 3C-SiC's, which is polar.", "HSE06": {"perfect_gap_eV": 2.083, "narrowing_eV": -0.008, "last_filled_level": {"shift_eV": 0.006, "share_near_a_fault": 0.3, "k_in_the_plane": [0.0, 0.0]}, "first_empty_level": {"shift_eV": 0.014, "share_near_a_fault": 0.23, "k_in_the_plane": [0.0, 0.0]}}, "r2SCAN": {"perfect_gap_eV": 1.536, "narrowing_eV": -0.007, "last_filled_level": {"shift_eV": 0.007, "share_near_a_fault": 0.3, "k_in_the_plane": [0.0, 0.0]}, "first_empty_level": {"shift_eV": 0.014, "share_near_a_fault": 0.23, "k_in_the_plane": [0.0, 0.0]}}, "TASK": {"perfect_gap_eV": 2.669, "narrowing_eV": -0.009, "last_filled_level": {"shift_eV": 0.008, "share_near_a_fault": 0.31, "k_in_the_plane": [0.0, 0.0]}, "first_empty_level": {"shift_eV": 0.018, "share_near_a_fault": 0.22, "k_in_the_plane": [0.0, 0.0]}}, "agreement_on_the_narrowing": "Every method is within 0.01 of zero."}, "at_the_fault_r2SCAN": {"energy_for_each_cell_of_the_plane_meV": 140.2, "area_of_that_cell_ang2": 28.17, "on_the_coarser_mesh_mJ_per_m2": 79.7, "expansion_along_the_normal_ang": 0.1, "nearest_inequivalent_atoms": [{"element": "Cd", "height_ang": -5.01, "neighbours_ang": "3 S at 2.568, 1 S at 2.580", "bader_charge_e": 0.95}, {"element": "S", "height_ang": -4.96, "neighbours_ang": "3 Cd at 2.569, 1 Cd at 2.584", "bader_charge_e": -0.95}, {"element": "S", "height_ang": -2.57, "neighbours_ang": "2 Cd at 2.552, 1 Cd at 2.573, 1 Cd at 2.580", "bader_charge_e": -0.94}, {"element": "Cd", "height_ang": -2.5, "neighbours_ang": "2 S at 2.553, 1 S at 2.573, 1 S at 2.584", "bader_charge_e": 0.95}, {"element": "Cd", "height_ang": -1.35, "neighbours_ang": "2 S at 2.552, 1 S at 2.594, 1 S at 2.602", "bader_charge_e": 0.95}, {"element": "S", "height_ang": -1.25, "neighbours_ang": "2 Cd at 2.553, 1 Cd at 2.594, 1 Cd at 2.602", "bader_charge_e": -0.96}]}, "perfect_crystal_r2SCAN": {"space_group": "P6_3mc (186)", "unstrained_cell_to_which_the_indices_refer": {"a_ang": 4.164, "b_ang": 4.164, "c_ang": 6.765, "alpha": 90.0, "beta": 90.0, "gamma": 120.0}, "bulk_modulus_at_fixed_shape_and_sites_GPa": 60, "unstrained_gap_eV": 1.64, "stress_xx_yy_zz_GPa_tension_positive": [1.4, 1.2, 2.5], "atoms": [{"element": "S", "neighbours_ang": "3 Cd at 2.570, 1 Cd at 2.576", "bader_charge_e": -0.95}, {"element": "Cd", "neighbours_ang": "3 S at 2.570, 1 S at 2.576", "bader_charge_e": 0.95}]}, "structure_r2SCAN": {"space_group": "Pbam (55)", "cell_ang": [[4.164, 0.0, 0.0], [0.0, 6.765, 0.0], [0.0, 0.0, 59.628]], "atoms_ang": ["Cd 0.000 -0.073 1.142", "S 0.000 4.119 1.109", "Cd 2.082 3.309 2.377", "S 2.082 0.736 2.411", "Cd 2.082 -0.073 4.858", "S 2.082 4.120 4.822", "Cd 0.000 3.309 6.089", "S 0.000 0.736 6.127", "Cd 0.000 -0.071 8.576", "S 0.000 4.120 8.534", "Cd 2.082 3.304 9.795", "S 2.082 0.735 9.847", "Cd 2.082 -0.065 12.305", "S 2.082 4.128 12.240", "Cd 0.000 3.302 13.463", "S 0.000 0.711 13.562", "S 0.000 3.510 16.057", "Cd 0.000 0.918 16.156", "S 2.082 0.092 17.379", "Cd 2.082 4.285 17.315", "S 2.082 3.486 19.772", "Cd 2.082 0.917 19.824", "S 0.000 0.100 21.085", "Cd 0.000 4.291 21.043", "S 0.000 3.484 23.492", "Cd 0.000 0.912 23.530", "S 2.082 0.101 24.797", "Cd 2.082 4.293 24.762", "S 2.082 3.484 27.208", "Cd 2.082 0.911 27.242", "S 0.000 0.101 28.510", "Cd 0.000 4.294 28.477", "S 0.000 3.484 30.923", "Cd 0.000 0.911 30.956", "S 2.082 0.101 32.225", "Cd 2.082 4.294 32.191", "S 2.082 3.483 34.637", "Cd 2.082 0.911 34.672", "S 0.000 0.102 35.941", "Cd 0.000 4.294 35.903", "S 0.000 3.483 38.348", "Cd 0.000 0.909 38.390", "S 2.082 0.103 39.661", "Cd 2.082 4.299 39.609", "S 2.082 3.475 42.054", "Cd 2.082 0.903 42.119", "S 0.000 0.127 43.376", "Cd 0.000 4.301 43.277", "Cd 0.000 -0.080 45.970", "S 0.000 4.093 45.871", "Cd 2.082 3.318 47.129", "S 2.082 0.745 47.194", "Cd 2.082 -0.079 49.638", "S 2.082 4.117 49.586", "Cd 0.000 3.312 50.857", "S 0.000 0.738 50.899", "Cd 0.000 -0.074 53.344", "S 0.000 4.119 53.306", "Cd 2.082 3.310 54.576", "S 2.082 0.737 54.611", "Cd 2.082 -0.074 57.056", "S 2.082 4.119 57.022", "Cd 0.000 3.309 58.291", "S 0.000 0.737 58.324"]}, "run_times": ["r²SCAN relaxation of the perfect crystal, in the DFT code (4 atoms): 13 s on 8 vCPUs (AMD EPYC).", "a search of a boundary's structures on the learned potential PET-MAD (64 atoms): 41 s on 16 vCPUs (AMD EPYC).", "r²SCAN relaxation of a fault, with single points of it and of the perfect crystal, in the DFT code (64 atoms): 1,044 s on 16 vCPUs (AMD EPYC).", "r²SCAN relaxation of a fault under its strain or carriers, with single points of it and of the perfect crystal, in the DFT code (64 atoms): 865 s on 16 vCPUs (Intel Xeon).", "HSE06 single points on r²SCAN's structures, in the DFT code (64 atoms): 1,603 s on 16 vCPUs (Intel Xeon).", "PBEsol search for the perfect crystal's volume, in the DFT code (4 atoms): 5 s on 8 vCPUs (AMD EPYC).", "PBEsol single points on r²SCAN's structures, in the DFT code (64 atoms): 105 s on 16 vCPUs (AMD EPYC).", "LDA search for the perfect crystal's volume, in the DFT code (4 atoms): 4 s on 8 vCPUs (AMD EPYC).", "LDA single points on r²SCAN's structures, in the DFT code (64 atoms): 265 s on 16 vCPUs (Intel Xeon).", "TASK single points on r²SCAN's structures, in the DFT code (64 atoms): 293 s on 16 vCPUs (AMD EPYC)."]}